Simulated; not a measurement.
{"formula": "CuSeO3", "space_group": "Pbca", "property": "effective masses", "method": {"name": "r²SCAN without spin–orbit coupling or phonons, as the bare bands' conductivity masses, averaged over each edge's carriers at 300 K", "program": "The DFT code and BoltzTraP2 26.3.1"}, "notes": ["A carrier's mass is the harmonic mean over directions.", "The distance to the next band is the least at one k-point, among the states within 0.1 eV of the edge.", "The moments are held in their order, which a real crystal may have lost at 300 K. Another order, even of nearly the same energy, can halve or double a heavy mass.", "Values are capped at 50 mₑ. A heavier mass is only rough, and the interpolation's noise can make it far too light.", "Coordinates of k are in the reciprocal axes of the conventional cell.", "The remaining notes are on the crystal's structure and ground state.", "r²SCAN can choose the wrong magnetic order, or give one to a crystal that really has none."], "caution": "Some of these results are doubtful; see the notes after them.", "structure": {"cell": {"a": 5.963, "b": 12.244, "c": 7.039}, "sites": [["Cu", "8c", 0.1518, 0.0927, 0.0751], ["Se", "8c", 0.1095, 0.1451, 0.5522], ["O", "8c", 0.0273, 0.5914, 0.1438], ["O", "8c", 0.1445, 0.5686, 0.5425], ["O", "8c", 0.2038, 0.2358, 0.9606]], "relaxed_in": "r²SCAN", "starting_structure": "a calculated one from the Materials Project"}, "values": {"electron_mass_mₑ": 4.6, "electron_masses_by_direction_mₑ": {"along a": 2.4, "along b": 5.1, "along c": 25}, "electron_density_of_states_mass_mₑ": 6.0, "effective_density_of_conduction_states_at_300_K_per_cm3": 3.7e+20, "conduction_bottom_at": "zone-boundary point k = (0, 0.5, 0)", "distance_to_the_next_conduction_band_of_its_spin_eV": 0.0, "hole_mass_mₑ": 13, "hole_masses_by_direction_mₑ": {"along c": 7.3, "along a": 12, "along b": "over 50"}, "hole_density_of_states_mass_mₑ": 13, "effective_density_of_valence_states_at_300_K_per_cm3": 1.2e+21, "valence_top_at": "near k = (0, 0.5, 0.25)", "distance_to_the_next_valence_band_of_its_spin_eV": 0.0}, "ground_state": {"method": "r²SCAN", "program": "dft", "energy_above_hull_meV_per_atom": 0, "magnetic_order": "antiferromagnetic"}, "notes_on_the_results": {"notes": ["The conduction band comes within 0.02 eV of its bottom at a point near k = (0, 0.5, 0.25) too.", "Holes, whose edge lies at a point near k = (0, 0.5, 0.25): 7.29 mₑ along c, 11.6 along a and 280 along b, with a harmonic mean of 13.2. Their density-of-states mass, with all bands and valleys, is 13.3 mₑ. At the edge's own wavevector, the next band of its spin lies 0.18 eV lower. Among the states within 0.1 eV of the edge, that vertical distance falls to zero.", "The gap of these bands, 1.26 eV, is well under HSE06's, 3.46, but HSE06 can overstate the gaps of such compounds, so either may be the nearer.", "The remaining notes are on the crystal's structure and ground state.", "Without a U, the gap in r²SCAN of a compound with moments on an open d shell can be several times too narrow."], "on_the_method": {"known_error": "We have no test on magnets or on bands as narrow as its electrons' and holes', whose masses depend strongly on the functional, and whose real carriers often hop as small polarons."}}, "run_times": {"this_property": ["r²SCAN single point with band energies, 8 runs (40 atoms, 80 k-points, spin-polarised): from 35 s (bands at 2 k-points) to 4.5 min (bands at 160 k-points) on 16 vCPUs (AMD EPYC), summing to 26 min.", "BoltzTraP2, band interpolation and Boltzmann transport (40 atoms, 24 bands, 310 irreducible k-points): 5 s on 4 vCPUs (AMD EPYC).", "Together these used 6.9 vCPU-hours."]}}